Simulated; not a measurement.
{"formula": "B2AsP", "space_group": "P-4m2", "property": "self-trapping of a carrier as a small polaron", "of": {"carrier": "electron"}, "method": {"name": "r²SCAN supercell at one k-point, searched from several distortions in PBEsol, with the carrier's self-interaction avoided by taking its energy from an orbital of the distorted, neutral cell and its forces from a run with a twentieth of it", "program": "VASP 6.6.1, with our DFT code for the permittivities", "known_error": "In 34 cases in oxides and halides, of which only three were free holes, it agreed with measurement on whether a carrier traps itself."}, "notes": ["A starting distortion around a single atom was calculated for B, and for no other element.", "The remaining notes are on the crystal's structure and ground state.", "The gap in r²SCAN is typically 20 to 30% too narrow, by our tests."], "values": {"trapping_energy_eV": 0.0}, "structure": {"cell": {"a": 3.293, "c": 4.661}, "sites": [["B", "2g", 0, 0.5, 0.2624], ["As", "1a", 0, 0, 0], ["P", "1c", 0.5, 0.5, 0.5]], "relaxed_in": "r²SCAN", "starting_structure": "a calculated one from the Alexandria database"}, "ground_state": {"method": "r²SCAN", "program": "our DFT code", "energy_above_hull_meV_per_atom": 29, "magnetic_order": "none"}, "notes_on_the_results": {"notes": ["The supercell has 68 atoms, and its images lie 9.9 Å apart. In that cell, at one mean-value k-point, away from Γ, VASP relaxed two starting distortions with PBEsol, in which none bound the electron, and then the likeliest of them with r²SCAN. In r²SCAN, at that k-point, the undistorted cell's lowest empty orbital is 53% on B, 26% on P and 21% on As, counting only what lies within spheres about the atoms, which would miss much of it if it is s-like.", "No self-trapped electron was found. From the likeliest starting structure it spread too far to count as localised in both functionals, even when the forces that it exerts on the atoms were artificially increased. So the trapping energy is given as 0. A large polaron, wider than the cell, isn't ruled out."]}, "run_times": {"this_property": ["Our DFT code, r²SCAN single point (4 atoms, 245 k-points): 5 s on 4 vCPUs (Intel Xeon).", "Our DFT code, r²SCAN DFPT Γ-point phonons, permittivity and Born charges with their ground state (4 atoms, 490 k-points, 1,690-point k-mesh for the density and further k-points of its own for the field's response): 53 s on 4 vCPUs (AMD EPYC)."]}}